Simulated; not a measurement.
{"formula": "Hf4RhIr2", "space_group": "R-3m", "property": "plasma frequency and Fermi velocity", "method": {"name": "r²SCAN", "program": "The DFT code and BoltzTraP2 26.3.1", "known_error": "In our tests on 28 metals, its plasma frequencies missed the measured ones by 13% in the median and were mostly too high, most of all in the magnets Fe and FeSn, at 1.7 and 2.6 times the measured."}, "notes": ["BoltzTraP2 interpolated the bands from 169 irreducible k-points. The sums over the Fermi surface are at 300 K, without spin–orbit coupling. The plasma frequency is Drude's, unscreened. All electrons are taken to have one mean free path λ, which isn't calculated. Correlations that make electrons heavier are left out."], "values": {"plasma_frequency_eV": 4.21, "rms_fermi_velocity_1e5_m_per_s": 4.71, "resistivity_times_mean_free_path_1e-16_ohm_m2": 14.5, "lowest_plasma_frequency_eV": 4.1, "highest_plasma_frequency_eV": 4.42, "resistivity_times_mean_free_path_along_best_axis_1e-16_ohm_m2": 12.9, "resistivity_times_mean_free_path_along_worst_axis_1e-16_ohm_m2": 15.5}, "structure": {"cell": {"a": 4.563, "c": 22.259}, "sites": [["Hf", "6c", 0, 0, 0.1276], ["Hf", "6c", 0, 0, 0.378], ["Rh", "3a", 0, 0, 0], ["Ir", "6c", 0, 0, 0.2507]], "relaxed_in": "r²SCAN", "starting_structure": "a calculated one from the Alexandria database"}, "ground_state": {"method": "r²SCAN", "program": "dft", "energy_above_hull_meV_per_atom": 52, "magnetic_order": "none"}, "notes_on_the_results": {"notes": ["The plasma frequency is 4.10 eV in the ab plane and 4.42 along c, with a root mean square of 4.21. On their own k-mesh, these sums have 0.58 states per eV and atom at the Fermi level.", "The resistivity times λ is 15.5 × 10⁻¹⁶ Ω m² in the ab plane and 12.9 along c, with a harmonic mean of 14.5."]}, "run_times": {"this_property": ["r²SCAN single point with band energies, 2 runs (7 atoms, 392 k-points): 16 s (bands at 58 k-points) and 26 s (bands at 169 k-points) on 4 vCPUs (AMD EPYC).", "r²SCAN single point with band energies (7 atoms, 392 k-points, bands at 320 k-points): 16 s on 16 vCPUs (AMD EPYC).", "BoltzTraP2, band interpolation and Boltzmann transport, 2 runs (7 atoms, 5 bands): 4 s (58 irreducible k-points) and 5 s (169 irreducible k-points) on 4 vCPUs (Intel Xeon).", "Together these used 7.7 vCPU-minutes."]}}